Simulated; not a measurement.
{"formula": "SrPt2GeSb", "space_group": "P2_1/m", "property": "Mössbauer parameters", "of": {"nucleus": "121Sb"}, "method": {"name": "r²SCAN", "program": "dft", "known_error": "In our tests its isomer shifts missed 16 measured ones by 0.5 mm/s on average, and its quadrupole couplings missed 83 measured ones of various elements, three of them Sb's, by 10% in the median."}, "notes": ["The parameters are for atoms at rest. Velocities are for the γ ray of 37.13 keV. The coupling is eQVzz, for the ground level's tabulated quadrupole moment Q of −543 mb (Stone, IAEA, INDC(NDS)-0833, 2021).", "The isomer shift is against InSb, from the density at the nucleus by a straight line that is fitted to the measured shifts of 16 sites. In our tests that line put InSb itself at +0.47 mm/s, and not at zero. How well it ranks similar crystals hasn't been tested.", "Spin–orbit coupling is left out, which can move the gradients at and beside Pt and Sb. In our tests it moved some heavy elements' by next to nothing, and Bi's in Bi₂Se₃ by over half."], "values": {"sites": {"Sb": {"isomer_shift_mm_per_s": 1.31, "quadrupole_coupling_mm_per_s": -2.62, "Vzz_1e21_V_per_m2": 5.99, "asymmetry": 0.3, "Vzz_axis": "at 65° to its shortest bond (to Pt)"}}}, "structure": {"cell": {"a": 4.587, "b": 4.54, "c": 10.332, "beta": 91.96}, "sites": [["Sr", "2e", 0.2386, 0.25, 0.2608], ["Pt", "2e", 0.2593, 0.25, 0.6075], ["Pt", "2e", 0.8027, 0.25, 0.0035], ["Ge", "2e", 0.7522, 0.25, 0.4998], ["Sb", "2e", 0.2895, 0.25, 0.8672]], "relaxed_in": "r²SCAN", "starting_structure": "a calculated one from the Open Quantum Materials Database"}, "ground_state": {"method": "r²SCAN", "program": "dft", "energy_above_hull_meV_per_atom": 0, "magnetic_order": "none"}, "notes_on_the_results": {"notes": ["By Löwdin's projections, Sb's valence shell holds 1.54 s and 3.42 p electrons, of which the p orbital along the axis of Vzz holds 1.10 electrons, and the two across it 1.16 each on average. These counts move charge from anions to cations, so they compare only between sites with like neighbours, and to about 0.03 electron. In our tests an imbalance of under 0.2 electron followed the gradient poorly. In a few test crystals an s electron was worth about −19 mm/s of shift, and a p electron +1."]}, "run_times": {"this_property": ["r²SCAN single point with electric field gradients, 2 runs (10 atoms): 23 s (880 k-points) and 40 s (1,872 k-points) on 16 vCPUs (AMD EPYC).", "r²SCAN single point (10 atoms, 432 k-points): 19 s on 16 vCPUs (AMD EPYC).", "Together these used 22 vCPU-minutes."]}}